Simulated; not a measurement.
{"property": "capture of carriers at a defect's level", "host": "monoclinic HfO₂", "formula": "HfO2", "space_group": "P2_1/c", "defect": "Ca on a site of Hf next to N on a site of O", "symbol": "Ca_Hf–N_O", "level": "(0/-1)", "lies_on": "site 2 of O's 2 kinds (3 Hf at a mean 2.08 Å in the crystal)", "series": ["Capture at the levels of Ca_Hf–N_O in monoclinic HfO₂", "Capture at the (0/-1) level of Ca_Hf in monoclinic HfO₂, alone and with a neighbouring defect", "Capture at the (0/-1) level of N_O in monoclinic HfO₂, alone and with a neighbouring defect"], "method": "Every value is calculated by DFT, and not measured, in our plane-wave PAW DFT code. Each is under its method's name: the screened hybrid HSE06; DD-r²SCAN, which is r²SCAN with a share of 1/ε∞ = 0.22 of unscreened exact exchange; the middle-range hybrid HISS; or plain r²SCAN, whose gap is too narrow. The cell has 144 sites, on r²SCAN's lattice, with one mean-value k-point and smooth cutoffs centred on 510 eV (HSE06 and HISS) and 540 eV (DD-r²SCAN and r²SCAN). Each charge's start came from a search of many sites, shapes and spins in r²SCAN and HSE06, on an earlier build. HSE06 relaxed those starts. To find two states that a downhill path joins, one charge's structure is then given the other charge and relaxed. Each method relaxed both states at those spins, and followed each along the line through the minima, with closed shells kept unpolarised. Lower electronic states were searched for at both minima's structures, and not at the other points. The points take a looser SCF tolerance than the default, which moved a test's energy by under 0.2 meV. Where the carrier leaves its orbital on the defect, the difference of the two curves is extended as a straight line. Levels have Kumagai and Oba's correction (Phys. Rev. B 89, 195205), and count from that method's own band edges. The ions beyond the cell are added, as a second vibration that a point charge displaces, to the relaxation energies, Huang–Rhys factors, light, barriers and cross-sections. Cross-sections follow Alkauskas, Yan and Van de Walle (Phys. Rev. B 90, 075202), on each method's anharmonic curves. All take HSE06's electron–phonon coupling with the bands within 26 meV of the edge, uncorrected for the cell's charge, and a point charge's Sommerfeld factor at HSE06's harmonic mean mass. That analysis is by our own code. There is no spin–orbit coupling, dispersion term, vibrational entropy or narrowing of the gap by vibrations.", "lab_check": {"result": "This kind missed most of the marks that were set before it was compared with measurements. Only its levels passed. The figures are HSE06's, mostly for Si, Ge and GaN, and no gate oxide or silicon nitride was checked.", "levels": "Passed in HSE06 and DD-r²SCAN, and missed in the other two. 55 of 57 were found, and missed by 0.13 eV on average (10% of the gap), and by up to 0.67. DD-r²SCAN's missed by 0.13, HISS's by 0.18 and r²SCAN's by 0.28. Differences within a host missed by 0.14 eV, which is 90% of their mean size, though those over 0.2 eV had the right sign in 93% of pairs. The only three in oxides (Ga₂O₃ and ZnO) were all about 0.4 eV too shallow (34 to 71% of their depth). HSE06's gaps of GaN and AlN are 8% too narrow, and the other hybrids' 5 to 16% too wide. Oxides' gaps may be further off.", "relaxation_energies": "Missed. 20 were too large by 0.17 eV on average (53% of the measured mean), as an offset and not a factor, and the other hybrids' were larger still. In GaN about 0.07 eV of that comes from how the measured ones are defined. Changes within a host were good to 28%, and those over 0.1 eV had the right sign in 96% of pairs. Ten phonon energies were 37% too low, largely as they leave out the ions beyond the cell.", "light": "Missed. All 16 energies were too low, by 0.45 eV on average (17%; DD-r²SCAN's missed by 12% and HISS's by 11%) and by up to 1.3 in ZnO, though changes over 0.2 eV within a host all had the right sign. Ten widths in GaN were within 11% on average, but their order was unreliable.", "cross_sections": "Missed badly. 30 of 44 got a value. The 16 that release under three times their relaxation energy were off by a median factor of 10, and by up to 10⁵. The other 14 were off by a median factor of about 6,000, and by up to 10¹⁰ or more, nearly all too low, as were all 7 at attractive centres.", "barriers": "Missed. The cross-sections' own had a value for only 11, which missed by 0.02 eV on average, or as much as their size. Of the 16 classical barriers on the curves, 8 were under 0.1 eV, and the rest were 0.12 to 2.3 eV. So a high barrier or a small cross-section here doesn't show that the real capture is slow."}, "known_error": "A random sample, of 69 levels of 25 defects, was repeated in HSE06 in a cell about twice as large, at one k-point. In gaps over 2 eV the levels moved by 0.3% of the gap on average, the relaxation energies by 1.5% of their mean and the barriers by 5% of theirs. In narrower gaps those were 1.3%, 7% and 27%, the last mostly in a few cases. Cross-sections typically moved under twofold, but at worst by over 10⁵ (in Ge). By the later, fuller set of those repeats, about one in nine distances between the minima, and one in seven Huang–Rhys factors, moved by 10% or more. Searching 26 crossings in all coordinates changed their barriers by about 20% of their mean, and lowered 5 by over 0.1 eV. In a small cell, VASP's HSE06 repeated 172 sums of the two relaxation energies to 0.3% of their mean in the wider gaps, and to 0.5% in the narrower. In one more it ended in another electronic state, and was 55% higher. A barrier that rests on an extended curve is rough. Searching 61 defects again, with three times the random moves, found a lower state at 7 of their 183 stable charges (4%).", "definitions": "Q is the mass-weighted distance along the straight line from the higher charge's minimum (x = 0) to the lower's (x = 1). A charge's relaxation energy is its energy at the other's structure above its own minimum. Its phonon energy is from the cell's curvature along Q about that minimum, and its Huang–Rhys factor counts the phonons in its relaxation. A barrier on the curves is the least classical energy at which the two states meet, with the carrier at its band's edge. Tunnelling or a crossing off the line can make a real activation energy far lower, and a repulsive centre's field adds to it. Marcus's is (released − λ)²/4λ, for the mean relaxation energy λ, where the two are within twofold. A capture is inverted if it releases more than the final charge's relaxation energy. Light's energies are vertical ones, between the level and that band's edge. They're given where they lie in the gap and both charges keep the carrier on the defect, and don't show that it glows. A width is at half height, for a Gaussian. It takes one vibration along the line for all those in the cell, and so is narrower than they would give wherever soft and stiff ones both take part. A cross-section is for direct capture by many phonons alone, into one final structure, and is the coefficient over √(3kT/m), with the density-of-states mass. It leaves out capture through excited or hydrogen-like states, other vibrations, Auger capture and light, so a real one can be far larger. The carrier is taken to be in its band, though many oxides trap holes by themselves. A host's atom between the sites, with an empty site beside it, has sometimes just swung aside by about 1 Å, with its bonds whole. A small v is a vacancy.", "notes_with_values_in_HSE06_unless_they_name_another_method": ["In this host HSE06 traps a hole with no defect, about 0.11 eV from its band's edge. So a defect binds one only by as much as its level is deeper than that.", "Some of these results are doubtful; see the notes after them."], "band_gap_eV": {"HSE06": 5.72, "DD-r²SCAN": 6.58, "HISS": 6.58, "r²SCAN": 4.59}, "level_above_valence_band_eV": {"HSE06": 2.49, "DD-r²SCAN": 2.99, "HISS": 3.13, "r²SCAN": 1.69}, "distance_between_the_minima_u½Å": {"HSE06": 4.52, "DD-r²SCAN": 3.41, "HISS": 3.22, "r²SCAN": 4.56}, "longest_move_of_an_atom_Å": {"HSE06": 0.39, "DD-r²SCAN": 0.19, "HISS": 0.15, "r²SCAN": 0.41}, "part_of_each_relaxation_energy_from_ions_beyond_the_cell_eV": 0.28, "states": [{"charge": 0, "net_spin_μB": 1, "structure_in_HSE06": "One Ca lies on a 7-fold site of Hf, with 6 O at 2.19 to 2.38 Å. One N lies 0.85 Å from a 3-fold site of O, with 1 O at 1.38 Å and 2 Hf at 2.15 to 2.26 Å. Those two atoms are 3.00 Å apart.", "relaxation_energy_eV": {"HSE06": 1.61, "DD-r²SCAN": 1.39, "HISS": 1.41, "r²SCAN": 1.47}, "phonon_energy_meV": {"HSE06": 23, "DD-r²SCAN": 29, "HISS": 31, "r²SCAN": 22}, "Huang_Rhys_factor": {"HSE06": 61.0, "DD-r²SCAN": 42.0, "HISS": 40.0, "r²SCAN": 56.0}}, {"charge": -1, "net_spin_μB": 0, "structure_in_HSE06": "One Ca lies on a 7-fold site of Hf, with 6 O at 2.17 to 2.35 Å. One N lies between the sites, with 1 O at 1.51 Å and 3 Hf at 2.11 to 2.59 Å. A 3-fold site of O is empty, 2.24 Å from the Ca and 1.14 Å from the N. Those two atoms are 3.19 Å apart.", "relaxation_energy_eV": {"HSE06": 1.28, "DD-r²SCAN": 1.33, "HISS": 1.36, "r²SCAN": 1.23}, "phonon_energy_meV": {"HSE06": 22, "DD-r²SCAN": 27, "HISS": 29, "r²SCAN": 22}, "Huang_Rhys_factor": {"HSE06": 48.0, "DD-r²SCAN": 42.0, "HISS": 40.0, "r²SCAN": 47.0}}], "electron_capture": {"reaction": "Ca_Hf–N_O(0) + e⁻ → Ca_Hf–N_O(-1)", "centre": "neutral", "energy_released_eV": {"HSE06": 3.23, "DD-r²SCAN": 3.59, "HISS": 3.44, "r²SCAN": 2.9}, "Marcus's_barrier_eV": {"HSE06": 0.55, "DD-r²SCAN": 0.91, "HISS": 0.76, "r²SCAN": 0.44}, "emitted_light_eV": {"HSE06": 1.95, "DD-r²SCAN": 2.26, "HISS": 2.08, "r²SCAN": 1.67}, "its_width_at_0_K_eV": {"HSE06": 0.46, "DD-r²SCAN": 0.53, "HISS": 0.55, "r²SCAN": 0.45}, "absorbed_light_that_frees_the_carrier_eV": {"HSE06": 4.84, "DD-r²SCAN": 4.98, "HISS": 4.85, "r²SCAN": 4.37}, "direct_multiphonon_cross_section_at_300_K_cm²": {"HSE06": 5.3e-24, "DD-r²SCAN": "under 1e-24", "r²SCAN": 5.9e-22}, "in_HSE06": {"coupling_eV_per_u½Å": 0.031, "coupling_taken_at": "Ca_Hf–N_O(-1)", "Sommerfeld_factor_at_300_K": 1.0, "coefficient_at_300_K_cm³_per_s": 4.9e-17, "cross_section_cm²": {"150 K": "under 1e-24", "450 K": 9.7e-23}, "its_activation_energy_near_300_K_eV": 0.16}}, "hole_capture": {"reaction": "Ca_Hf–N_O(-1) + h⁺ → Ca_Hf–N_O(0)", "centre": "attractive", "energy_released_eV": {"HSE06": 2.49, "DD-r²SCAN": 2.99, "HISS": 3.13, "r²SCAN": 1.69}, "barrier_rests_on_an_extended_curve_in": "HSE06, DD-r²SCAN and r²SCAN", "barrier_on_the_curves_eV": {"r²SCAN": 0.01}, "Marcus's_barrier_eV": {"HSE06": 0.19, "DD-r²SCAN": 0.49, "HISS": 0.55, "r²SCAN": 0.02}, "emitted_light_eV": {"HSE06": 0.88, "DD-r²SCAN": 1.61, "HISS": 1.72, "r²SCAN": 0.21}, "its_width_at_0_K_eV": {"HSE06": 0.55, "DD-r²SCAN": 0.55, "HISS": 0.56}, "absorbed_light_that_frees_the_carrier_eV": {"HSE06": 3.77, "DD-r²SCAN": 4.32, "HISS": 4.49, "r²SCAN": 2.91}, "doubts_on_the_cross_section": "An attractive centre often captures much faster through its hydrogen-like states. A value over 1.4e-14 cm² passes what s-wave scattering allows at 300 K, so it only shows that the capture is very fast.", "direct_multiphonon_cross_section_at_300_K_cm²": {"HSE06": 7.5e-16, "DD-r²SCAN": 8.2e-20, "r²SCAN": 1.9e-14}, "its_range_among_the_hybrids_in_decades": 4.0, "in_HSE06": {"coupling_eV_per_u½Å": 0.0047, "coupling_taken_at": "Ca_Hf–N_O(0)", "Sommerfeld_factor_at_300_K": 15.0, "coefficient_at_300_K_cm³_per_s": 5e-09, "cross_section_cm²": {"150 K": 4.2e-16, "450 K": 1.1e-15}, "its_activation_energy_near_300_K_eV": 0.03}}, "agreement_between_methods": {"the_level_lies": {"in the gap's lower half": "HSE06, DD-r²SCAN, HISS and r²SCAN"}, "the_lower_barrier_on_the_curves_is": {"the hole's": "HSE06, DD-r²SCAN, HISS and r²SCAN"}, "the_electron's_capture_is": {"inverted": "HSE06, DD-r²SCAN, HISS and r²SCAN"}, "the_hole's_capture_is": {"inverted": "HSE06, DD-r²SCAN, HISS and r²SCAN"}, "range_of_λ_among_the_hybrids_as_percent_of_its_mean": 6}, "atoms_in_HSE06": {"orbital_that_takes_the_carrier": "By Löwdin's projections at x = 0.5 and one k-point, which can make like atoms differ, it has 65% on N1 (mostly p) and 9% on O1 (mostly p), and 1% on the half of the atoms that is furthest from the defect.", "bonds_and_near_distances_that_change_most_Å_from_0_to_-1": ["Hf4–N1 3.125 → 2.590", "Ca1–N1 3.001 → 3.188", "Hf4–O1 2.282 → 2.131", "O1–N1 1.382 → 1.506", "Hf3–O1 2.259 → 2.134", "Hf2–O11 2.145 → 2.267"], "columns": "atom | place at x = 0, in Å from the defect's middle | move to x = 1, in Å | moments at x = 0 and 1, in μB | Bader charges likewise", "nearest_atoms": ["Ca1 | -0.39 -0.38 -1.40 | -0.02 0.01 -0.03 | 0.01 0.00 | 1.60 1.59", "N1 | 0.39 0.38 1.40 | -0.22 -0.19 0.26 | 0.68 0.00 | -0.52 -0.98", "O1 | 0.23 0.79 2.71 | -0.09 0.24 0.21 | 0.13 0.00 | -0.91 -1.00", "Hf1 | -0.98 2.02 1.21 | 0.06 -0.07 0.03 | 0.02 0.00 | 2.69 2.67", "O2 | 0.80 1.34 -2.04 | 0.00 0.01 -0.01 | 0.00 0.00 | -1.36 -1.36", "O3 | 1.49 -1.40 -0.91 | -0.02 0.05 0.02 | 0.00 0.00 | -1.36 -1.36", "O4 | -1.11 -1.88 -2.87 | -0.01 0.00 -0.01 | 0.00 0.00 | -1.40 -1.40", "Hf2 | 2.23 -0.81 0.88 | -0.15 0.06 0.07 | 0.02 0.00 | 2.73 2.72", "O5 | -1.55 -1.94 -0.10 | 0.01 -0.01 -0.01 | 0.00 0.00 | -1.40 -1.40", "O6 | -1.98 0.91 -0.27 | 0.02 -0.02 -0.01 | 0.00 0.00 | -1.41 -1.42", "O7 | -1.59 0.81 -3.07 | 0.01 0.00 -0.01 | 0.00 0.00 | -1.40 -1.41", "O8 | 0.88 2.93 1.52 | 0.05 0.01 -0.03 | 0.03 0.00 | -1.37 -1.38", "O9 | 2.85 0.74 2.24 | -0.03 0.03 0.02 | 0.01 0.00 | -1.40 -1.40", "O10 | 0.92 -2.25 1.56 | 0.05 -0.14 -0.05 | 0.03 0.00 | -1.35 -1.35", "Hf3 | 1.76 2.31 3.40 | 0.01 0.03 0.00 | 0.02 0.00 | 2.75 2.75", "Hf4 | -1.31 -0.39 3.90 | 0.09 0.03 -0.13 | 0.01 0.00 | 2.77 2.76", "O11 | 3.81 -1.87 -0.13 | -0.04 0.02 0.02 | 0.00 0.00 | -1.40 -1.41"]}, "curves_in_HSE06": {"columns": "x | Q in u½Å | the cell's energy in eV above its own minimum, of Ca_Hf–N_O(0) | of Ca_Hf–N_O(-1). Brackets mark a point that the curve leaves out, as one charge's electrons are changing their state there or before it, and a dash one that wasn't obtained.", "points": ["-1.38 | -6.25 | 2.617 | 5.406", "-0.68 | -3.06 | 0.603 | 2.648", "-0.33 | -1.47 | 0.139 | 1.692", "0.00 | 0.00 | 0.000 | 1.000", "0.25 | 1.13 | 0.083 | 0.585", "0.50 | 2.26 | 0.332 | 0.272", "0.75 | 3.39 | 0.748 | 0.071", "1.00 | 4.52 | 1.327 | 0.000", "1.35 | 6.13 | (2.379) | 0.166", "1.66 | 7.52 | (2.954) | 0.639", "1.94 | 8.79 | – | 1.453", "2.20 | 9.97 | – | 2.669"]}, "host_crystal": {"primitive_cell_Å": ["5.1136 0.0000 -0.0068", "0.0000 5.1816 0.0000", "-0.8647 0.0000 5.2237"], "supercell_matrix": [[-1, 2, -1], [1, 2, 1], [2, -1, -1]], "nearest_image_Å": 12.4, "means_over_directions_in_r²SCAN": {"optical_permittivity": 4.55, "static_permittivity": 17.6, "mean_longitudinal_optical_phonon_meV": 83}, "masses_of_one_band_and_valley_in_HSE06": {"electron": {"density_of_states": 1.6, "harmonic_mean": 1.3}, "hole": {"density_of_states": 3.1, "harmonic_mean": 2.7}}}, "notes_on_the_results": {"notes_with_values_in_HSE06_unless_they_name_another_method": ["This Ca_Hf–N_O(0) lies 0.05 eV above the lowest that was found at that charge. The level between the two charges' lowest states is at 2.54 eV from the valence band's edge.", "In Ca_Hf–N_O(-1), N has left its site.", "Ca_Hf–N_O(-1) is never the lowest charge (a negative U), by at least 0.07 eV: 0 and -2 are equal at 2.46 eV from the valence band's edge, though their lowest states and its own aren't all on one kind of site.", "When the lowest Ca_Hf–N_O(0) was given an electron, it relaxed to a state 0.23 eV above the lowest Ca_Hf–N_O(-1).", "In HISS an atom ended over 0.25 Å from its start, so the values are for another structure than HSE06's."]}, "run_times": ["HSE06 relaxation and search for lower electronic states in our DFT code, 4 runs (144 atoms): 33 to 43 s each on one H100.", "HSE06 in our DFT code: both charges' relaxations, the points of both curves, and the searches for lower electronic states (144 atoms): 248 s on one H100.", "HSE06 relaxation of the perfect supercell, and band edges in the primitive cell, in our DFT code (144 atoms): 19 s on one H200.", "HSE06 electron–phonon couplings with the band edges in our DFT code (144 atoms): 184 s on one H100.", "DD-r²SCAN in our DFT code: both charges' relaxations, the points of both curves, and the searches for lower electronic states (144 atoms): 288 s on one H100.", "DD-r²SCAN relaxation of the perfect supercell, and band edges in the primitive cell, in our DFT code (144 atoms): 17 s on one H200.", "HISS in our DFT code: both charges' relaxations, the points of both curves, and the searches for lower electronic states (144 atoms): 369 s on one H100.", "HISS relaxation of the perfect supercell, and band edges in the primitive cell, in our DFT code (144 atoms): 49 s on one H200.", "r²SCAN in our DFT code: both charges' relaxations, the points of both curves, and the searches for lower electronic states (144 atoms): 1,042 s on 32 vCPUs (Intel Xeon 6975P-C).", "r²SCAN relaxation of the perfect supercell, and band edges in the primitive cell, in our DFT code (144 atoms): 20 s on 32 vCPUs (AMD EPYC)."]}